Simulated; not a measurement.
{"formula": "C8HCsN4O2", "space_group": "P-1", "property": "effective masses", "method": {"name": "r²SCAN+rVV10 without spin–orbit coupling or phonons, as the bare bands' conductivity masses, averaged over each edge's carriers at 300 K", "program": "The DFT code and BoltzTraP2 26.3.1"}, "notes": ["A carrier's mass is the harmonic mean over directions.", "The distance to the next band is the least at one k-point, among the states within 0.1 eV of the edge.", "A density-of-states mass gives the effective density of states at 300 K, and can lie under the conductivity mass where a band isn't parabolic.", "Values are capped at 50 mₑ. A heavier mass is only rough, and the interpolation's noise can make it far too light.", "Coordinates of k are in the reciprocal axes of the conventional cell.", "The remaining notes are on the crystal's structure and ground state.", "The gap in r²SCAN+rVV10 is typically 20 to 30% too narrow, by our tests."], "caution": "Some of these results are doubtful; see the notes after them.", "values": {"electron_mass_mₑ": 17, "electron_masses_by_direction_mₑ": {"at 22° from [1−10]": 8.0, "at 4° from [110]": 22, "normal to the ab plane": "over 50"}, "electron_density_of_states_mass_mₑ": 11, "effective_density_of_conduction_states_at_300_K_per_cm3": 8.7e+20, "conduction_bottom_at": "Γ", "distance_to_the_next_conduction_band_eV": 0.03, "hole_mass_mₑ": 3.1, "hole_masses_by_direction_mₑ": {"along a": 1.2, "at 11° from b": 13, "normal to the ab plane": 31}, "hole_density_of_states_mass_mₑ": 5.4, "effective_density_of_valence_states_at_300_K_per_cm3": 3.2e+20, "valence_top_at": "zone-boundary point k = (0, 0.5, −0.5)", "distance_to_the_next_valence_band_eV": 0.01}, "structure": {"cell": {"a": 5.764, "b": 9.139, "c": 9.449, "alpha": 111.22, "beta": 89.49, "gamma": 101.67}, "sites": [["Cs", "2i", 0.1181, 0.2826, 0.0066], ["C", "2i", 0.2065, 0.3638, 0.456], ["C", "2i", 0.2571, 0.9294, 0.5864], ["C", "2i", 0.2934, 0.7377, 0.3568], ["C", "2i", 0.3514, 0.4683, 0.719], ["C", "2i", 0.3651, 0.3636, 0.5685], ["C", "2i", 0.4191, 0.0886, 0.2519], ["C", "2i", 0.4462, 0.8553, 0.6094], ["C", "2i", 0.4755, 0.7379, 0.4711], ["O", "2i", 0.1841, 0.0421, 0.678], ["O", "2i", 0.2603, 0.6544, 0.2225], ["N", "2i", 0.0792, 0.3618, 0.3606], ["N", "2i", 0.1712, 0.8529, 0.435], ["N", "2i", 0.3044, 0.0369, 0.1374], ["N", "2i", 0.3302, 0.5545, 0.8412], ["H", "2i", 0.041, 0.8867, 0.3871]], "relaxed_in": "r²SCAN+rVV10", "starting_structure": "a calculated one from the Materials Cloud three-dimensional crystals database, as copied in the data set Massive Atomic Diversity"}, "ground_state": {"method": "r²SCAN+rVV10", "program": "dft", "energy_above_hull_meV_per_atom": 283, "magnetic_order": "none"}, "notes_on_the_results": {"notes": ["Electrons, whose edge lies at Γ: 8.01 mₑ at 22° from [1−10], 22.5 at 4° from [110] and 220 normal to the ab plane, with a harmonic mean of 17.3. Their density-of-states mass, with all bands and valleys, is 10.6 mₑ. At the edge's own wavevector, the next band lies 0.12 eV higher. Among the states within 0.1 eV of the edge, that vertical distance falls to about 0.03 eV."], "on_the_method": {"known_error": "We have no test on bands as narrow as its electrons' and holes', whose masses depend strongly on the functional, and whose real carriers often hop as small polarons."}}, "run_times": {"this_property": ["r²SCAN+rVV10 single point with band energies, 6 runs (32 atoms, 24 k-points): from 5 s (bands at 1 k-point) to 62 s (bands at 320 k-points) on 16 vCPUs, summing to 3.0 min.", "BoltzTraP2, band interpolation and Boltzmann transport (32 atoms, 4 bands, 597 irreducible k-points): 7 s on 4 vCPUs (AMD EPYC).", "Together these used 48 vCPU-minutes."]}}